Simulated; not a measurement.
{"formula": "KTlB2Br8", "space_group": "R-3", "property": "effective masses", "method": {"name": "r²SCAN+rVV10 without spin–orbit coupling or phonons, as the bare bands' conductivity masses, averaged over each edge's carriers at 300 K", "program": "The DFT code and BoltzTraP2 26.3.1"}, "notes": ["A carrier's mass is the harmonic mean over directions.", "The distance to the next band is the least at one k-point, among the states within 0.1 eV of the edge.", "Spin–orbit coupling on its heavy atoms can change the masses markedly.", "Spin–orbit coupling splits a degenerate valence top, and can make the holes' density-of-states mass lighter.", "Coordinates of k are in the reciprocal axes of the conventional cell.", "The remaining notes are on the crystal's structure and ground state.", "Without spin–orbit coupling, the gap in r²SCAN+rVV10 of a halide of Tl or Pb is typically about 10% too narrow.", "With spin–orbit coupling a gap in r²SCAN+rVV10 is usually too narrow, so it needn't be nearer the real one than the gap without."], "caution": "Some of these results are doubtful; see the notes after them.", "structure": {"cell": {"a": 6.601, "c": 28.169}, "sites": [["K", "3a", 0, 0, 0], ["Tl", "3b", 0, 0, 0.5], ["B", "6c", 0, 0, 0.2404], ["Br", "6c", 0, 0, 0.1692], ["Br", "18f", 0.0169, 0.4165, 0.9317]], "relaxed_in": "r²SCAN+rVV10", "starting_structure": "a calculated one from the Alexandria database"}, "values": {"electron_mass_mₑ": 2.2, "electron_masses_by_direction_mₑ": {"in the ab plane": 1.7, "along c": 6.6}, "electron_density_of_states_mass_mₑ": 4.8, "effective_density_of_conduction_states_at_300_K_per_cm3": 2.7e+20, "conduction_bottom_at": "near k = (0, 0, 0.75)", "distance_to_the_next_conduction_band_eV": 0.16, "hole_mass_mₑ": 5.4, "hole_masses_by_direction_mₑ": {"in the ab plane": 7.2, "along c": 3.6}, "hole_density_of_states_mass_mₑ": 9.6, "effective_density_of_valence_states_at_300_K_per_cm3": 7.5e+20, "valence_top_at": "Γ", "distance_to_the_next_valence_band_eV": 0.0}, "ground_state": {"method": "r²SCAN+rVV10", "program": "dft", "energy_above_hull_meV_per_atom": 6, "magnetic_order": "none"}, "notes_on_the_results": {"notes": ["Two bands meet at the valence top, to within 5 meV."], "on_the_method": {"known_error": "We have no test on bands as narrow as its holes', whose masses depend strongly on the functional, and whose real carriers often hop as small polarons."}}, "run_times": {"this_property": ["r²SCAN+rVV10 single point with band energies, 6 runs (12 atoms, 32 k-points): from 4 s (bands at 35 k-points) to 31 s (bands at 320 k-points) on 16 vCPUs, summing to 90 s.", "r²SCAN+rVV10 single point with band energies (12 atoms, 32 k-points, bands at 1 k-point): 7 s on 4 vCPUs (Intel Xeon).", "BoltzTraP2, band interpolation and Boltzmann transport (12 atoms, 11 bands, 635 irreducible k-points): 21 s on 4 vCPUs (AMD EPYC).", "Together these used 26 vCPU-minutes."]}}